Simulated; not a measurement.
{"formula": "SrMgBiF", "space_group": "P4/nmm", "property": "lattice thermal conductivity", "of": {"temperature_K": 300}, "method": {"name": "the phonons' Boltzmann equation with three-phonon, four-phonon and isotope scattering, and wave-like tunnelling between branches, on forces from r²SCAN+rVV10", "program": "The DFT code, phono3py 4.13 and FourPhonon 1.3, with our own scripts for the force constants", "known_error": "In our test of r²SCAN near 300 K on 44 crystals that are bonded in three dimensions, it lay typically 13% above single crystals' measured values and 50% above polycrystals', and one in ten was off by a factor of 2."}, "notes": ["The crystal is taken as perfectly ordered, and any mixing of its elements on one kind of site, as in a solid solution, would usually lower the conductivity, and greatly if their masses differ widely.", "The conductivity is a mean over directions, for the perfect lattice as it is at 0 K, whether or not that survives to this temperature.", "The force constants were fitted to the forces in 90 randomly displaced supercells, with Born charges found by perturbation theory with r²SCAN.", "The strongest bonds set the cubic forces' share, which says little of a loosely held atom.", "The carriers' medians are weighted by the heat that each mode carries, and that of the free path needn't be the product of the other two. These medians follow whichever modes still carry the heat, so more scattering can raise them.", "Branches are counted from the lowest at each wavevector.", "The phonons' mesh has 1,183 wavevectors, and a listed mode's share of the heat is that of all its equivalent wavevectors together. The modes nearest Γ also stand for the longer waves that the mesh misses, so their shares, and those of the lowest frequencies, depend on the mesh.", "Tunnelling between branches is in the conductivity, and is left out of the shares of the heat and of the medians.", "Wavevectors q are in the reciprocal axes of the conventional cell.", "The vibrations are calculated without spin–orbit coupling, which can shift them with such heavy atoms.", "The remaining notes are on the crystal's structure and ground state.", "Without spin–orbit coupling, the gap in r²SCAN+rVV10 of a compound of Pb, Bi or Po can be far wider than the real one, as it is in PbTe and Bi₂Te₃.", "With spin–orbit coupling a gap in r²SCAN+rVV10 is usually too narrow, so it needn't be nearer the real one than the gap without."], "caution": "Some of these results are doubtful; see the notes after them.", "values": {"conductivity_W_per_m_K": 2.8, "conductivity_by_axis_W_per_m_K": {"a": 3.2, "b": 3.2, "c": 2.0}, "isotopically_pure_conductivity_W_per_m_K": 2.9, "conductivity_in_100_nm_grains_W_per_m_K": 2.1, "conductivity_by_axis_within_one_100_nm_grain_W_per_m_K": {"a": 2.5, "b": 2.5, "c": 1.3}, "frequency_below_which_heat_is_carried_in_100_nm_grains_cm-1": {"50%": 59, "90%": 218}, "percent_of_heat_by_the_lowest_three_branches_in_100_nm_grains": 51, "lattice_thermal_diffusivity_mm2_per_s": 1.7, "isochoric_heat_capacity_MJ_per_m3_K": 1.63, "heat_carriers": {"median_free_path_nm": 15, "median_speed_km_per_s": 1.7, "median_lifetime_ps": 11, "percent_of_heat_capacity_that_carries_half_the_heat": 2.7}, "frequency_below_which_heat_is_carried_cm-1": {"50%": 46, "90%": 201}, "percent_of_heat_by_frequency_cm-1": {"0 to 25": 24, "25 to 50": 30, "50 to 75": 19, "75 to 100": 10, "100 to 125": 2, "125 to 150": 1, "150 to 175": 0, "175 to 200": 4, "200 to 225": 4, "225 to 250": 3, "over 250": 3}, "percent_of_heat_by_branch": {"1": 21, "2": 13, "3": 28, "4": 5, "5": 6, "6": 3, "7 to 24": 24}, "modes_that_carry_the_most_heat": [{"branch": 3, "at": "q = (1/13, 0, 0)", "equivalent_wavevectors": 4, "frequency_cm-1": 23, "speed_km_per_s": 3.8, "lifetime_ps": 57, "percent_of_heat": 4.4}, {"branch": 3, "at": "q = (0, 0, 1/7)", "equivalent_wavevectors": 2, "frequency_cm-1": 15, "speed_km_per_s": 3.0, "lifetime_ps": 180, "percent_of_heat": 3.6}, {"branch": 1, "at": "q = (1/13, 0, 1/7)", "equivalent_wavevectors": 8, "frequency_cm-1": 14, "speed_km_per_s": 1.8, "lifetime_ps": 110, "percent_of_heat": 3.0}, {"branch": 3, "at": "q = (1/13, 0, 1/7)", "equivalent_wavevectors": 8, "frequency_cm-1": 28, "speed_km_per_s": 3.6, "lifetime_ps": 24, "percent_of_heat": 2.6}, {"branch": 1, "at": "q = (1/13, 0, 0)", "equivalent_wavevectors": 4, "frequency_cm-1": 11, "speed_km_per_s": 1.9, "lifetime_ps": 95, "percent_of_heat": 1.9}, {"branch": 3, "at": "q = (1/13, 1/13, 0)", "equivalent_wavevectors": 4, "frequency_cm-1": 29, "speed_km_per_s": 3.4, "lifetime_ps": 34, "percent_of_heat": 1.8}, {"branch": 2, "at": "q = (1/13, 1/13, 0)", "equivalent_wavevectors": 4, "frequency_cm-1": 20, "speed_km_per_s": 2.3, "lifetime_ps": 60, "percent_of_heat": 1.4}, {"branch": 3, "at": "q = (1/13, 1/13, 1/7)", "equivalent_wavevectors": 8, "frequency_cm-1": 34, "speed_km_per_s": 3.3, "lifetime_ps": 15, "percent_of_heat": 1.3}], "heat_capacity_weighted_anharmonic_linewidth_percent_of_frequency": 2.4, "cubic_forces_at_classical_thermal_displacements_percent_of_harmonic": 21, "four_phonon_percent_of_heat_carrying_phonons_scattering": 9, "tunnelling_percent_of_conductivity": 4}, "structure": {"origin_choice": 2, "cell": {"a": 4.508, "c": 9.441}, "sites": [["Sr", "2c", 0.25, 0.25, 0.3763], ["Mg", "2a", 0.75, 0.25, 0], ["Bi", "2c", 0.25, 0.25, 0.8041], ["F", "2b", 0.75, 0.25, 0.5]], "relaxed_in": "r²SCAN+rVV10", "starting_structure": "a calculated one from the Alexandria database"}, "ground_state": {"method": "r²SCAN+rVV10", "program": "dft", "energy_above_hull_meV_per_atom": 14, "magnetic_order": "none"}, "notes_on_the_results": {"notes": ["The conductivity would be 10% higher without four-phonon scattering, and 3% lower in the relaxation-time approximation.", "Our own correction for the longest sound waves, which phono3py's mesh samples poorly, gives 9% of the conductivity.", "The grains' walls are taken to scatter every phonon. The conductivity in grains includes 0.12 W/(m K) of tunnelling, which was calculated again with the walls' scattering added to the modes' widths. The values by axis within one grain include tunnelling.", "Tunnelling isn't calculated again for the mean values without four-phonon scattering and with one isotope of each element, but is held at 0.12 W/(m K).", "By the fitted force constants, the lowest optical mode at Γ is 66 cm⁻¹, moving the atoms mostly perpendicular to c, with 59% of its kinetic energy on Sr, 27% on Bi and 10% on F; and the lowest mode of the waves that double the cell, at Z, is 34 cm⁻¹, moving the atoms mostly perpendicular to c, with 88% of its kinetic energy on Bi and 11% on Mg. Under 40 cm⁻¹ the fit can be off by tens of cm⁻¹, and can hide a weak instability. A mode can be low because its atoms are heavy, so these shares needn't show which atom is held most loosely.", "A separate calculation of its harmonic spectrum, by frozen waves, found no imaginary mode at its own wavevectors."]}, "run_times": {"this_property": ["Drawing of randomly displaced supercells: 1 s on 4 vCPUs (AMD EPYC).", "r²SCAN+rVV10 single point, 80 runs: from 6 s (32 atoms, 2×2×2 k-mesh) to 32 s (40 atoms, 3×3×3 k-mesh) on 16 vCPUs, summing to 15 min.", "r²SCAN+rVV10 single point, 14 runs (24 atoms, 12 k-points): 14 to 25 s each on 4 vCPUs, summing to 4.6 min.", "r²SCAN DFPT permittivity and Born charges with their ground state (8 atoms, 128 k-points, 432-point k-mesh for the density and further k-points of its own for the field's response): 40 s on 16 vCPUs (AMD EPYC).", "phono3py and FourPhonon, phonon Boltzmann transport with three-phonon scattering and randomly sampled four-phonon processes, after a fit of force constants to given forces (8 atoms, 1,183 three-phonon q-points): 2.7 min on 16 vCPUs (Intel Xeon).", "Together these used 5.2 vCPU-hours."]}}